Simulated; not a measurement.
{"formula": "CaYAuSe3", "space_group": "P2_1/m", "property": "point defect", "of": {"defect": "Y vacancy"}, "method": {"name": "HSE06 supercell at one k-point, with the atoms held where r²SCAN left them after a search in PBEsol, and corrected for its size", "program": "VASP 6.6.1, with our DFT code for the band gap and the permittivities, our DFT code for the step to the valence-band top, and pydefect 0.10.1 for the correction", "known_error": "This sort of defect wasn't checked systematically, but donors' levels deeper than 0.1 eV were 0.3 eV from measured ones on average, and anion vacancies' 0.5 eV; those tests had no host whose gap r²SCAN closes. Any check of this hybrid's levels against measurement, here or in the notes, used r²SCAN's step from the supercell's highest filled level to the valence-band top. None was repeated with the hybrid's own step, which is used here. That step is calculated in our DFT code, and is taken to be the same in VASP."}, "caution": "Some of these results are doubtful; see the notes after them.", "values": {"host_band_gap_eV": 0.47, "stable_charges": null, "transition_levels": [{"charges": "0/-1", "above_valence_band_eV": null, "below_conduction_band_eV": null}, {"charges": "-1/-2", "above_valence_band_eV": null, "below_conduction_band_eV": null}, {"charges": "-2/-3", "above_valence_band_eV": 0.39, "below_conduction_band_eV": 0.07}]}, "structure": {"cell": {"a": 7.843, "b": 4.037, "c": 9.672, "beta": 104.92}, "sites": [["Ca", "2e", 0.2387, 0.25, 0.2826], ["Y", "2e", 0.6873, 0.25, 0.1706], ["Au", "2e", 0.1204, 0.25, 0.5777], ["Se", "2e", 0.0547, 0.25, 0.8313], ["Se", "2e", 0.5824, 0.25, 0.8619], ["Se", "2e", 0.6848, 0.25, 0.471]], "relaxed_in": "r²SCAN", "starting_structure": "a calculated one from the Open Quantum Materials Database"}, "ground_state": {"method": "r²SCAN", "program": "our DFT code", "energy_above_hull_meV_per_atom": 67, "magnetic_order": "none"}, "notes_on_the_results": {"notes": ["Charges from +3 to −3 were calculated, in a supercell of 48 atoms whose images lie 10.8 Å apart. There, at one mean-value k-point, away from Γ, VASP relaxed 38 defect structures with PBEsol, and then, with r²SCAN, the best at each charge that the defect held. A relaxation stops, often at its first step in the second functional, once it is predicted to gain under 4 meV more in the first or 8 meV in the second, and that gain is counted. One that runs out of steps may have up to 50 meV left. The size correction (after Kumagai and Oba) uses a static permittivity taken as 14 to 62 by axis. In our DFT code's perturbation theory with r²SCAN a polar vibration is too near zero in frequency to fix the permittivity, and that vibration is taken as real and very soft. That functional gives this crystal next to no gap, so the permittivity is a rough one, from a coarse k-mesh that avoids the points of high symmetry.", "VASP then ran HSE06 on three of the defect's structures and on the perfect cell, with the atoms held. Those are the states that were stable in r²SCAN or might become so. The valence-band top is the perfect cell's highest level, moved by HSE06's own step from its k-point to the true top, and the gap of 0.5 eV is HSE06's by our DFT code. Spin–orbit coupling is left out, and may narrow that gap by up to a few tenths of an eV. The step from the perfect cell's highest filled level to the valence-band top is 0.58 eV, by two HSE06 runs in our DFT code on r²SCAN's structures: the perfect supercell at its one k-point, and the crystal's own cell on a k-mesh. Having only one k-point shifts that level, usually downwards through the exact exchange, and counting the step from it cancels that error.", "A hybrid can put a charge's structures and spins in another order than r²SCAN does, and tends to favour bonds between anions. So any other one that r²SCAN had relaxed was to be repeated too, if by r²SCAN's differences of energy it would come within 0.2 eV of being stable in HSE06, within 0.5 eV at a charge that HSE06 hadn't yet run, or within 0.8 eV where it has more such bonds than r²SCAN's choice. That added three runs, at a charge of +1 and −1, but none of them changes the stable states.", "As the Fermi level rises through the gap, the defect's charge seems to go from 0 to −1, then −2, then −3. (0/−1) isn't settled: at a charge of 0, a further hole may well be held like the one before it, but this method can't show by how much. (−1/−2) isn't settled: at a charge of −1, a further hole may well be held like the one before it, but this method can't show by how much. (−2/−3) lies 0.39 eV above the valence-band top and 0.07 eV below the conduction-band bottom. It isn't known whether the defect can turn positive.", "Counting from the valence-band top, the study from r²SCAN's energies, in the same gap, has (0/−1) not settled; (−1/−2) not settled; (−2/−3) at 0.41 eV. Not all of that study's levels are settled.", "At a charge of −3, its 6 nearest Se (at first 2.86 to 2.91 Å away) move about 0.1 Å outwards, and its 2 nearest Au (at first 3.22 Å away) move about 0.15 Å inwards. At a charge of −2, with one unpaired electron and 68% of the atoms' spin on two Au and three Se, its 6 nearest Se (at first 2.86 to 2.91 Å away) move by up to 0.3 Å outwards, and its 2 nearest Au (at first 3.22 Å away) move about 0.8 Å inwards.", "At a charge of −1 or above, the vacancy's holes can bond the anions around it in many ways. So further starting structures brought those anions together, or moved one towards the empty site. The most promising new structures, if any, were also relaxed in r²SCAN, and count where it finds them clearly lower. A still lower one isn't ruled out. That near the conduction-band bottom, and at so high a charge, (−2/−3) may not lie in the gap at all, given the error of the correction for the cell's size.", "These further numbers aren't settled. By HSE06's own states, at −1, −2 and −3, (−1/−2) lies 0.09 eV inside the valence band.", "The remaining notes are on the crystal's structure and ground state.", "The ground state's bands, in r²SCAN, touch or overlap only slightly, and that functional can close a real gap."]}, "run_times": {"this_property": ["Our DFT code, r²SCAN single point (12 atoms, 36 k-points): 16 s on 4 vCPUs (Intel Xeon).", "Our DFT code, HSE06 single point with band energies, 2 runs (12 atoms, 48 k-points): 2.0 min (bands at 2 k-points) and 2.2 min (bands at 5 k-points) on 16 vCPUs (AMD EPYC).", "Our DFT code, r²SCAN single point with band energies (12 atoms, 72 k-points, bands at 4 k-points): 19 s on 4 vCPUs (Intel Xeon).", "Our DFT code, r²SCAN DFPT permittivity and Born charges with their ground state (12 atoms, 30 k-points): 2.9 min on 16 vCPUs (AMD EPYC).", "Our DFT code, r²SCAN DFPT Γ-point phonons with their ground state (12 atoms, 30 k-points): 13 min on 16 vCPUs (AMD EPYC).", "pydefect, finite-size charge corrections, 52 runs: 2 to 4 s each on 4 vCPUs (AMD EPYC), summing to 1.8 min.", "Our DFT code, HSE06 single point of the perfect supercell for the step to the valence-band top (48 atoms, 1 k-point): 55 s on 16 vCPUs (Intel Xeon).", "Our DFT code, HSE06 single point with band edges for the step to the valence-band top (12 atoms, 72 k-points): 46 s on 16 vCPUs (Intel Xeon).", "Its runs, timed or not, include those on the perfect crystal, and the semilocal search for the defect's structures."]}}